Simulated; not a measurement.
{"formula": "AuIn8Bi2", "space_group": "C2/m", "property": "relaxed structure and formation energy", "method": {"name": "r²SCAN", "program": "dft", "known_error": "On alloys and other crystals with few anions or none in our tests, it missed measured formation enthalpies by 0.05 eV per atom and volumes by 1.5% on average. Its competing phases and elements may have used any of our builds. Put on one zero, their energies agreed within 0.13 meV per atom in nine of ten, but about one magnetic run in fifty ended in another state."}, "notes": ["DFT took every step of the relaxation. No distortion of lower symmetry was looked for, except any that an order of spins or orbitals brings, so the crystal may be unstable against one.", "The hull is built from a list of measured and predicted phases of these elements, in the same method. Most of those were relaxed by a learned potential and then loosely by DFT, which in a few left the potential's cell as it was.", "In our tests the cohesive energies of 22 transition metals missed by 0.4 eV per atom on average, and a compound carries its elements' errors in proportion.", "Without spin–orbit coupling, which lowers free atoms of Tl, Pb, Bi and Po, the cohesive energy is too high.", "The states at the Fermi level are averaged over about 0.1 eV.", "A label such as In1 counts that element's sites, in the structure's order.", "The formation energy is relative to fcc Au, tetragonal In and rhombohedral Bi.", "Our list of phases has no other structure of this formula, so none was compared."], "caution": "Some of these results are doubtful; see the notes after them.", "structure": {"cell": {"a": 18.628, "b": 4.562, "c": 7.598, "beta": 101.95}, "sites": [["Au", "2a", 0, 0, 0], ["In", "4i", 0.1233, 0, 0.8466], ["In", "4i", 0.137, 0, 0.2767], ["In", "4i", 0.2855, 0, 0.8829], ["In", "4i", 0.4962, 0, 0.7627], ["Bi", "4i", 0.3641, 0, 0.4277]], "relaxed_in": "r²SCAN", "before_relaxation": {"source": "a calculated one from the Alexandria database", "space_group": "C2/m", "cell": {"a": 18.249, "b": 4.98, "c": 7.301, "beta": 105.27}, "sites": [["Au", "2a", 0, 0, 0], ["In", "4i", 0.1169, 0, 0.812], ["In", "4i", 0.1531, 0, 0.2891], ["In", "4i", 0.2946, 0, 0.9125], ["In", "4i", 0.4946, 0, 0.7703], ["Bi", "4i", 0.3478, 0, 0.4223]]}}, "values": {"formation_energy_eV_per_atom": -0.038, "energy_above_hull_meV_per_atom": 86, "cohesive_energy_eV_per_atom": 2.51, "band_gap_eV": 0.0, "states_at_fermi_level_per_eV_per_atom": 0.41, "unenhanced_sommerfeld_coefficient_mJ_per_K2_per_mol_of_atoms": 0.97, "density_g_per_cm3": 8.06, "volume_Å3_per_atom": 28.71, "magnetic_order": "none", "formation_energy_with_spin_orbit_eV_per_atom": -0.041, "band_gap_with_spin_orbit_eV": 0.0, "states_at_fermi_level_with_spin_orbit_per_eV_per_atom": 0.42, "dimensions_of_bonding": 3, "is_polar": false, "nearest_neighbours_Å": {"Au–In": 2.78, "In–In": 2.98, "In–Bi": 3.13}, "neighbours": {"Au": "8 In (2 at 2.78, 4 at 2.90 and 2 at 2.95 Å) [cube]", "In1": "1 Au at 2.78 Å, 6 In at 2.98 to 3.30 Å and 2 Bi at 3.13 Å", "In2": "1 Au at 2.95 Å, 5 In (2 at 3.08, 1 at 3.22 and 2 at 3.34 Å) and 2 Bi at 3.20 Å", "In3": "7 In at 2.98 to 3.33 Å", "In4": "2 Au at 2.90 Å, 2 Bi at 3.15 and 3.23 Å and 5 In (2 at 3.25, 2 at 3.34 and 1 at 3.58 Å)", "Bi": "6 In at 3.13 to 3.23 Å"}, "lowest_mixture_of_other_formulas": [{"formula": "InBi", "space_group": "F-43m", "share_of_atoms": 0.364, "formation_energy_eV_per_atom": -0.087, "structure_is_from": "the Materials Project"}, {"formula": "In", "space_group": "Cmce", "share_of_atoms": 0.364, "formation_energy_eV_per_atom": -0.019, "lies_below_the_elements_reference": true, "structure_is_by_analogy": true}, {"formula": "AuIn2", "space_group": "Fm-3m", "share_of_atoms": 0.273, "formation_energy_eV_per_atom": -0.312, "structure_is_from": "the Materials Project"}], "energy_above_that_mixture_meV_per_atom": 86, "lower_form_from_a_second_start": {"space_group": "Immm", "cell": {"a": 4.395, "b": 8.26, "c": 17.028}, "sites": [["Au", "2a", 0, 0, 0], ["In", "4h", 0, 0.2856, 0.5], ["In", "4j", 0.5, 0, 0.2406], ["In", "8l", 0, 0.1962, 0.1445], ["Bi", "4i", 0, 0, 0.3786]]}}, "notes_on_the_results": {"notes": ["The values with spin–orbit coupling rest on a further run, with no atom moved. All the others leave it out. The coupling's change in the states at the Fermi level is only rough, above all near a band's edge, since its tetrahedra aren't corrected for the bands' curvature.", "Started from a learned potential's guess instead, DFT relaxes the crystal into another form, with space group Immm and 28.10 Å³ per atom, which is 4 meV per atom lower.", "Neighbours in that form: Au has 8 In (4 at 2.82 and 4 at 2.95 Å) [cube]. In1 has 2 Au at 2.82 Å (102° apart), 2 Bi at 3.14 Å and 5 In (4 at 3.30 and 1 at 3.54 Å). In2 has 6 In at 3.18 Å and 2 Bi at 3.22 Å. In3 has 1 Au at 2.95 Å, 6 In (3 at 3.18, 1 at 3.24 and 2 at 3.30 Å) and 2 Bi at 3.36 Å. Bi has 8 In (2 at 3.14, 2 at 3.22 and 4 at 3.36 Å).", "The other values and the later notes are of the crystal, and not of that form.", "The InBi in the mixture lies 63 meV per atom below a measured form, which is in space group P4/nmm (COD 9008957).", "No moments survive from a start with parallel spins."]}, "run_times": {"relaxation_and_ground_state": ["The learned potential PET-MAD, first guess at the structure, which DFT may not use (11 atoms): 13 s on 4 vCPUs (Intel Xeon).", "r²SCAN single point, 4 runs (11 atoms): from 10 s to 21 s (both of those: 36 k-points, spin-polarised) on 4 vCPUs, summing to 56 s.", "r²SCAN single point, 3 runs (11 atoms): from 9 s (135 k-points, spin-polarised, light settings) to 12 s (336 k-points) on 16 vCPUs (AMD EPYC), summing to 31 s.", "r²SCAN relaxation, 8 runs (11 atoms): from 8 s (48 k-points, 4 steps) to 45 s (336 k-points, 9 steps) on 16 vCPUs (AMD EPYC), summing to 3.4 min.", "r²SCAN single point with band energies (11 atoms, 162 k-points, bands at 225 k-points): 19 s on 16 vCPUs (AMD EPYC).", "r²SCAN single point with density of states (11 atoms, 80 k-points, 640-point k-mesh for the density of states): 20 s on 16 vCPUs (AMD EPYC).", "r²SCAN+SOC single point with density of states (11 atoms, 80 k-points, 640-point k-mesh for the density of states): 44 s on 16 vCPUs (AMD EPYC).", "Together these used 90 vCPU-minutes."]}}